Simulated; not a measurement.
{"formula": "FeNi6Pd", "space_group": "P-6m2", "property": "magnetic ground state among collinear orders", "method": {"name": "r²SCAN", "program": "dft", "known_error": "On metals of V to Ni other than oxides and halides in our tests, it told rightly whether a magnet has a net moment or is an antiferromagnet in 82 of 96, made strong magnets' net moments 14% too large on average, and gave moments to 13 of 22 that have no magnetic order. Its competing phases and elements may have used any of our builds. Put on one zero, their energies agreed within 0.13 meV per atom in nine of ten, but about one magnetic run in fifty ended in another state."}, "notes": ["The moments are spins alone, and a site's is that within a sphere whose radius is about 0.4 of its atom's shortest bond.", "A label such as Ni1 counts that element's sites, in the structure's order.", "Moments that are too large can reverse the polarisation's sign, as they do in iron.", "r²SCAN puts the magnetic metals Cr, Fe and Co too low in energy beside many of their compounds, so one that has been made can seem unstable, most of all where that element is among its competing phases.", "In our tests r²SCAN made most magnetic metals' net moments too large, a few by over half. A weak moment can be several times too large, and even a large one may not be real."], "caution": "Some of these results are doubtful; see the notes after them.", "structure": {"cell": {"a": 5.052, "c": 4.098}, "sites": [["Fe", "1a", 0, 0, 0], ["Ni", "3j", 0.5038, 0.4962, 0], ["Ni", "3k", 0.8304, 0.1696, 0.5], ["Pd", "1d", "1/3", "2/3", 0.5]], "relaxed_in": "r²SCAN", "starting_structure": "a calculated one from the Alexandria database"}, "values": {"magnetic_order": "ferromagnetic", "kind_of_order_is_decided_in_this_method": true, "net_moment_μB_per_formula_unit": 7.92, "magnetisation_T": 1.02, "site_moments_μB": {"Fe": 3.22, "Ni1": 0.83, "Ni2": 0.83, "Pd": 0.28}, "spin_polarisation_at_fermi_level_percent": -76, "list_of_orders": [{"order": "parallel spins", "energy_meV_per_magnetic_atom": 0}, {"order": "spins opposed in none of the Fe–Fe pairs at 4.09 Å and 1/3 at 5.05 Å", "energy_meV_per_magnetic_atom": 30}, {"order": "spins opposed in none of the Fe–Fe pairs at 4.09 Å and 2/3 at 5.05 Å", "energy_meV_per_magnetic_atom": 63}, {"order": "spins opposed in all of the Fe–Fe pairs at 4.09 Å and 2/3 at 5.05 Å", "energy_meV_per_magnetic_atom": 80}]}, "ground_state": {"method": "r²SCAN", "program": "dft", "energy_above_hull_meV_per_atom": 81}, "notes_on_the_results": {"notes": ["By their coarse meshes of k-points, the list's energies can be several meV off.", "The polarisation is averaged over about 0.1 eV, and is negative since it favours the minority spin.", "This is the lowest state found from seven collinear starts. The list's distances and energies, per Fe or Ni atom, are from rougher runs with fewer k-points, on the structure relaxed from parallel spins. With the two compared states relaxed and with the full k-points, the best other state of short period (spins opposed in none of the pairs at 4.09 Å and 2/3 at 5.05 Å) lies 62 meV per Fe or Ni atom higher. An order that turns over less often, as with two layers up and two down, or unevenly, as with one spin in four, lies closer to parallel spins, at +29 meV per Fe or Ni atom with the full k-points, but isn't counted as the best other state. The list leaves out further states, from +80 up."]}}